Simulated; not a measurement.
{"step": "CH3CH2I* → CH3CHI* + H*", "covered_by": "CH3*, 6 in the cell, or 5.9 a nm²", "face": "Ru(0001)", "about": "Part of a network of reactions for the thermal atomic layer deposition of Ru on itself. The slab was cut from the crystal at rev-vdW-DF2's lattice (a = 2.711, c = 4.276 Å), and is 6.4 Å thick, with its lowest 50% of atoms held. In rev-vdW-DF2's tests of this slab with Cl, CO and an adatom, a finer k-mesh than the energies' moved an energy of adsorption by up to 0.01 eV (0.5%), a wider cell (where the site was the same) by 0.01 eV (0.6%), and more held layers by 0.07 eV (3.3%), where the percentages are of those energies' mean size.", "method": "Plane-wave PAW DFT in our DFT code. rev-vdW-DF2 made the structures and vibrations, from starts that learned potentials proposed, and r²SCAN+rVV10, optB88-vdW and RPBE are single points on those structures. optB88-vdW is close kin to rev-vdW-DF2, so their agreement shows little. RPBE has no dispersion, so it binds large fragments too weakly, to the slab and to each other. A star marks what is adsorbed. Energies are electronic, with no zero-point energy unless they say so. PET-MAD ran with D3 dispersion. The slab is Ru64, with its lowest 32 atoms held, in a cell of 1.02 nm² by 25 Å, with a dipole correction. Its k-mesh is 2×2 shifted for structures and 3×3 shifted for energies, which are extrapolated from a Gaussian smearing of 0.2 eV. Each energy had a search for lower electronic states. rev-vdW-DF2's also tested for a magnet, and the other methods have spin only where it found one. In a bond or a structure the slab's atoms are marked (s) and the layer's (l), and z is from the slab's highest atom under the layer alone. Atoms count as bonded within 1.22 times the sum of their covalent radii plus 0.1 Å, and hollows of different stacking aren't told apart. Wavenumbers are with the slab held still, so by the reduced mass the stretch of a bond to one of its atoms is too low, by up to about half where that atom is much the lighter. The layer is held still too, so the stretch of a heavy atom's bond to one of its light atoms can be several times too low. The layer's copies are spectators, and whatever the equation names is added to them. Every structure has that same count, which stay whole on the slab but are arranged anew, and its energy is taken against the layer alone, as its own search arranged it, which needn't be the lowest way. What is added can squeeze the spectators into the rest of a small cell, which can cost more than on a wide face at this coverage. Only a metal atom that is added, bare or in a complex, may bond to spectators, and not if one of its ligands is their like. Any other bond to one counts as another species, and so as another step. Whether such a layer would form, or last at a process's temperature, isn't tested here. Each reactant and product is at its lowest found, in a cell of its own with the whole layer.", "the_layer_alone_in_rev-vdW-DF2": {"copies_by_their_bonds": {"C to 3 Ru": 4, "C to 2 Ru": 2}}, "search": "The learned potential PET-MAD began 18 scans and 40 guesses with the bonds half made, tried tops in 80 further arrangements of the spectators, and refined the lowest. DFT tried 3 of its lowest paths, and a lower one may exist. Moves between sites, of the spectators too, are taken to be faster than the step.", "known_errors": ["Against 15 barriers of small molecules on Ru, Rh, Ir and NiAl, derived from measurements (three are those of functionals that match molecular beams, one of them RPBE), the mean absolute error was 0.41 eV (46% of the mean size) in rev-vdW-DF2, 0.50 (55%) in r²SCAN+rVV10, 0.35 (39%) in optB88-vdW and 0.16 (18%) in RPBE. On average rev-vdW-DF2 put the 7 from the gas 0.56 eV (77%) too low, the 5 splittings on the surface 0.29 eV (31%) too low and the 3 recombinations 0.28 eV (22%) too high. In rev-vdW-DF2, 29 differences between them of over 0.2 eV (0.87 on average) were 58% off, and 86% had the right sign. So rev-vdW-DF2 missed our pass mark (0.2 eV and 25%, with differences under 50% off and 85% right in sign). RPBE met it. Trends between faces are barely tested. No measured case had a halogen, a precursor or a large ligand, or was on Mo or a silicide.", "That check is of clean faces. Among spectators only two values were checked, water's binding among O on Ru and CO's barrier to burning among O on Rh (with 0.44 of a layer, against the measured 0.5), and the mean absolute error was 0.18 eV (20% of the mean size) in rev-vdW-DF2, 0.33 (37%) in r²SCAN+rVV10, 0.18 (21%) in optB88-vdW and 0.27 (30%) in RPBE. These are too few for a pass.", "A lower arrangement may exist. A fragment that is no step's reactant has seldom had such a start.", "Of 161 random states and tops on covered faces, a search twice as long from another seed found one lower by over 0.1 eV for 29 (18%), by 1.12 eV at most, and only a higher one for 25. It found one for 1 of the 2 that had none.", "In 14 random cases with no spin in the narrower cells, VASP's r²SCAN+rVV10 gave the saddles' heights over their two ends within 0.008 eV of this program's on average (1.0% of their mean size), and 0.04 eV at worst."], "outcome": "The top is a saddle that was converged on DFT's forces, with a negative curvature along its mode. DFT relaxations from its two sides gave the structures before and after it. Those could stop at 0.05 eV/Å, so either may be a shelf and no true minimum.", "top_above_the_reactants_eV": {"covered": {"rev-vdW-DF2": 0.91, "r²SCAN+rVV10": 0.82, "optB88-vdW": 1.03}}, "top_above_the_free_molecule_eV": {"covered": {"rev-vdW-DF2": 0.08, "r²SCAN+rVV10": -0.07, "optB88-vdW": 0.01, "RPBE": 1.53, "range": "1.60 eV, 379% of their mean size (0.15 eV without RPBE)", "signs": "differ"}}, "top_above_the_products_eV": {"covered": {"r²SCAN+rVV10": 0.72, "optB88-vdW": 0.81, "RPBE": 0.75}}, "reaction_energy_eV": {"covered": {"rev-vdW-DF2": 0.17, "r²SCAN+rVV10": 0.1, "optB88-vdW": 0.22, "signs": "agree"}}, "rates": {"about": "By transition-state theory, at kT/h over the highest in free energy of the top and the two sides, with no tunnelling, diffusion or count of equivalent paths. Where two fragments meet, a constant is per site, and is to be multiplied by both coverages. The adsorbate's atoms vibrate harmonically on a rigid slab, with imaginary modes and those under 50 cm⁻¹ raised to that, which understates the entropy of what is loosely bound. They leave out the layer's own vibrations and the entropy of its arrangements.", "°C": [200, 300, 400], "forward": {"rev-vdW-DF2_zero_point_change_to_the_top_eV": -0.15, "rev-vdW-DF2_prefactor_over_the_top_at_300_°C_per_s": "7.3e+11", "log10_rate_constant_per_s": {"rev-vdW-DF2": [3.8, 5.2, 6.2], "r²SCAN+rVV10": [4.7, 6.0, 6.9], "optB88-vdW": [2.5, 4.2, 5.4], "RPBE": [-2.4, 0.1, 1.9], "range": [7.1, 5.9, 5.0], "range_without_RPBE": [2.2, 1.8, 1.5]}}, "backward": {"rev-vdW-DF2_zero_point_change_to_the_top_eV": -0.03, "rev-vdW-DF2_prefactor_over_the_top_at_300_°C_per_s": "2.0e+13", "log10_rate_constant_per_s": {"rev-vdW-DF2": [5.7, 7.1, 8.1], "r²SCAN+rVV10": [5.9, 7.3, 8.2], "optB88-vdW": [5.0, 6.5, 7.5], "RPBE": [5.6, 7.0, 8.0], "range": [0.9, 0.8, 0.7], "range_without_RPBE": [0.9, 0.8, 0.7]}}, "from_the_gas": {"about": "Of an ideal gas that is trapped at every collision, and then either leaves or takes this step, on 15 sites a nm². It assumes a free way to where the path begins, which may be a ready hole in the layer, so the real chance may be orders of magnitude lower.", "collisions_per_site_and_s_at_10_Pa": [6500.0, 5900.0, 5400.0], "log10_chance_per_collision_if_the_way_in_is_free": {"rev-vdW-DF2": [-4.3, -4.2, -4.2], "r²SCAN+rVV10": [-2.8, -3.0, -3.1], "optB88-vdW": [-3.6, -3.6, -3.6], "RPBE": [-19.8, -17.1, -15.1], "range": [17.0, 14.1, 12.0], "range_without_RPBE": [1.5, 1.2, 1.1]}}}, "in_rev-vdW-DF2": {"apart": {"CH3CH2I*": "I to 1 Ru", "CH3CHI*": "C to 1 Ru; I to 3 Ru", "H*": "H to 3 Ru"}, "along_the_path": {"before": {"eV_against_the_top_on_the_structures_mesh": -0.56, "parting_C5–H7_Å": 1.11, "bonded": "I to 1 Ru"}, "top": {"eV_against_the_top_on_the_structures_mesh": 0.0, "parting_C5–H7_Å": 1.44, "bonded": "C to 1 Ru; H to 1 Ru; I to 1 Ru"}, "after": {"eV_against_the_top_on_the_structures_mesh": -0.6, "parting_C5–H7_Å": 2.31, "bonded": "C to 1 Ru; H to 3 Ru; I to 1 Ru"}}, "at_the_top": {"bonds_to_the_slab_Å": {"C5–Ru(s)": [2.31], "H7–Ru(s)": [1.71], "I8–Ru(s)": [2.69]}, "own_bonds_Å": {"C1–H2": 1.1, "C1–H3": 1.1, "C1–H4": 1.1, "C1–C5": 1.52, "C5–H6": 1.09, "C5–I8": 2.23}, "bader_charge_e": -0.08, "bader_charges_e": {"C1": 0.04, "H2": 0.01, "H3": 0.01, "H4": 0.01, "C5": -0.28, "H6": 0.05, "H7": -0.0, "I8": 0.09}, "work_function_eV": {"the_layer_alone": 3.84, "with_it": 3.75}, "wavenumbers_cm-1": "852i 57 82 101 125 223 254 304 319 353 503 919 944 995 1036 1190 1351 1421 1432 1727 2928 2988 3016 3039", "to_the_nearest_spectators_Å": ["H6–H(l) 2.09", "H4–H(l) 2.18", "I8–H(l) 2.95"], "structure_Å": "C1 0.00 0.00 3.50; H2 0.28 -0.46 4.46; H3 -1.10 -0.03 3.42; H4 0.30 1.06 3.51; C5 0.62 -0.77 2.34; H6 0.39 -1.84 2.44; H7 -0.02 0.08 1.37; I8 2.82 -0.72 2.65; Ru(s) 0.60 -0.80 0.03; Ru(s) 3.28 -0.83 0.00; H(l) -1.41 -2.87 2.21; H(l) -0.48 2.81 2.47; H(l) 2.09 2.10 2.15"}}, "notes": ["The clean face's top is no saddle."], "doubts": ["The barrier to getting through the layer from the gas has no estimate here, and may be what limits this step.", "Some of these results are doubtful; see the notes after them."], "notes_on_the_results": {"doubts": ["In rev-vdW-DF2 2 of 5 starts of CH3CHI* didn't stay as they were. The lowest of those became CH3CH* + I*, 1.38 eV below the given state, which may be short-lived."]}, "run_times": ["a search for a fragment's layers with the learned potential PET-MAD (120 atoms): 2,572 s on 16 vCPUs (AMD EPYC).", "anneals by molecular dynamics, and relaxations with a learned potential, and not DFT (88 atoms): 100 s on one shared H100.", "relaxations with a learned potential, and not DFT (88 atoms): 2 s on one shared H100.", "rev-vdW-DF2 relaxation of a slab in our DFT code, 4 runs (88 atoms): 51 to 123 s each on 16 vCPUs (AMD EPYC).", "rev-vdW-DF2 single point on a slab in our DFT code, with a search for lower electronic states, 4 runs (88 to 96 atoms): 25 to 416 s each on 16 vCPUs (AMD EPYC).", "a search for a fragment's poses with the learned potential PET-MAD (72 atoms): 176 s on 16 vCPUs (AMD EPYC).", "a search for a step's saddles with the learned potential PET-MAD, 2 runs (72 to 96 atoms): 2,262 to 3,293 s each on 16 vCPUs (AMD EPYC).", "a search for a fragment's poses among spectators with the learned potential PET-MAD (96 atoms): 440 s on 16 vCPUs (AMD EPYC).", "rev-vdW-DF2 search for a saddle and its ends in our DFT code, with the learned potential PET-MAD choosing the steps (96 atoms): 1,183 s on 16 vCPUs (AMD EPYC).", "r²SCAN+rVV10 single point on a slab in our DFT code, with a search for lower electronic states, 2 runs (88 to 96 atoms): 154 to 415 s each on 16 vCPUs (AMD EPYC, Intel Xeon).", "optB88-vdW single point on a slab in our DFT code, with a search for lower electronic states, 2 runs (88 to 96 atoms): 70 to 83 s each on 16 vCPUs (AMD EPYC).", "RPBE single point on a slab in our DFT code, with a search for lower electronic states, 2 runs (88 to 96 atoms): 59 to 85 s each on 16 vCPUs (AMD EPYC, Intel Xeon).", "rev-vdW-DF2 force constants of an adsorbate by finite differences in our DFT code, 2 runs (96 atoms): 425 to 564 s each on 16 vCPUs (AMD EPYC)."]}